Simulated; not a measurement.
{"formula": "Ca2CoNbO6", "space_group": "P2_1/c", "property": "relaxed structure and formation energy", "method": {"name": "r²SCAN+U (U = 2.3 eV on Co)", "program": "dft", "known_error": "On oxides and halides with a U in our tests, it missed measured formation enthalpies by 0.03 eV per atom and volumes by 1% on average. Its competing phases and elements may have used any of our builds. Put on one zero, their energies agreed within 0.13 meV per atom in nine of ten, but about one magnetic run in fifty ended in another state."}, "notes": ["A learned potential took the relaxation's first steps, and DFT finished it. No distortion of lower symmetry was looked for, except any that an order of spins or orbitals brings, so the crystal may be unstable against one.", "The hull is built from a list of measured and predicted phases of these elements, in the same method. Most of those were relaxed by a learned potential and then loosely by DFT, which in a few left the potential's cell as it was.", "The energies of the metals with a U, and of O₂, F₂ and Cl₂, each have a shift that is fitted to measured formation enthalpies.", "A label such as O1 counts that element's sites, in the structure's order.", "The formation energy is relative to fcc Ca, Co's fitted energy, bcc Nb and O₂'s fitted energy.", "Our list of phases has no other structure of this formula, so none was compared.", "In a compound of low-spin Fe, Co or Ni without moments, the gap in r²SCAN+U can be too wide as well as too narrow."], "values": {"formation_energy_eV_per_atom": -2.794, "energy_above_hull_meV_per_atom": 20, "band_gap_eV": 2.34, "gap_is_direct": false, "least_direct_gap_eV": 2.37, "density_g_per_cm3": 4.94, "volume_Å3_per_atom": 11.02, "magnetic_order": "none", "dimensions_of_bonding": 3, "is_polar": false, "nearest_neighbours_Å": {"Co–O": 1.91, "Nb–O": 1.97, "Ca–O": 2.35}, "neighbours": {"Ca": "10 O (8 at 2.35 to 2.67 and 2 at 3.04 to 3.05 Å) [2 more O at 3.23 to 3.26 Å]", "Co": "6 O (2 at 1.91 and 4 at 1.92 Å) [CoO₆ octahedron]", "Nb": "6 O (2 at 1.97 and 4 at 1.98 Å) [NbO₆ octahedron]", "O1": "1 Co at 1.92 Å, 1 Nb at 1.98 Å (Co–O–Nb 155°) and 3 Ca (1 at 2.37, 1 at 2.59 and 1 at 2.63 Å)", "O2": "1 Co at 1.92 Å, 1 Nb at 1.98 Å (Co–O–Nb 155°) and 3 Ca (1 at 2.37, 1 at 2.57 and 1 at 2.67 Å)", "O3": "1 Co at 1.91 Å, 1 Nb at 1.97 Å (Co–O–Nb 156°) and 4 Ca (2 at 2.35 to 2.44 and 2 at 3.04 to 3.05 Å)"}, "shortest_distances_of_other_pairs_Å": {"Ca–Co": 3.13, "Ca–Nb": 3.14, "Ca–Ca": 3.74, "Co–Nb": 3.8}, "lowest_mixture_of_other_formulas": [{"formula": "Ca4Nb2O9", "space_group": "P2_1/c", "share_of_atoms": 0.375, "formation_energy_eV_per_atom": -3.332, "structure_is_from": "the Materials Project"}, {"formula": "CaCo2O4", "space_group": "Pmmn", "share_of_atoms": 0.35, "formation_energy_eV_per_atom": -1.879, "structure_is_from": "the Materials Project"}, {"formula": "Ca2Nb2O7", "space_group": "Pna2_1", "share_of_atoms": 0.275, "formation_energy_eV_per_atom": -3.294}], "energy_above_that_mixture_meV_per_atom": 20}, "structure": {"cell": {"a": 5.351, "b": 5.419, "c": 9.276, "beta": 124.98}, "sites": [["Ca", "4e", 0.2398, 0.0404, 0.7484], ["Co", "2a", 0, 0, 0], ["Nb", "2d", 0.5, 0, 0.5], ["O", "4e", 0.1682, 0.2147, 0.4623], ["O", "4e", 0.2465, 0.7079, 0.461], ["O", "4e", 0.3198, 0.0164, 0.2459]], "relaxed_in": "r²SCAN+U (U = 2.3 eV on Co)", "before_relaxation": {"source": "a calculated one from the Alexandria database", "space_group": "P2_1/c", "cell": {"a": 5.407, "b": 5.494, "c": 9.373, "beta": 124.91}, "sites": [["Ca", "4e", 0.2381, 0.0439, 0.7479], ["Co", "2a", 0, 0, 0], ["Nb", "2d", 0.5, 0, 0.5], ["O", "4e", 0.1635, 0.2133, 0.4601], ["O", "4e", 0.2453, 0.7061, 0.4583], ["O", "4e", 0.3237, 0.0188, 0.2452]]}}, "notes_on_the_results": {"notes": ["Through its 10 O, Ca shares faces with 2 Ca, 2 Co and 2 Nb, edges with 4 Ca, 2 Co and 2 Nb, and corners with 8 Ca. Through its 6 O, Co shares faces with 4 Ca, edges with 4 Ca, and corners with 6 Nb. Through its 6 O, Nb shares faces with 4 Ca, edges with 4 Ca, and corners with 6 Co.", "This is the lowest state found from six collinear starts. With the two compared states relaxed and with the full k-points, this state lies 180 meV per Co below parallel spins. Of the final runs with clear moments, the lowest is antiferromagnetic, with moments of up to 3.0 μB, and lies 153 meV per Co above the ground state.", "Occupations of the d shells' natural orbitals, out of 1 for each spin, with U = 2.3 eV on Co: Co, 0.99 × 3, 0.32 × 2 in both spins.", "A run that starts from free atoms' orbitals, with high parallel spins, ends instead in another insulating state with moments of 3.0 μB. That lies 53 meV per atom above the lowest state that a search of the orbitals finds, with both on a starting guess that a learned potential had relaxed and DFT hadn't.", "The band gap is indirect, from the zone-boundary point k = (0.5, 0.5, −0.5) to Γ. The least direct gap lies at Γ. Here k is in the reciprocal axes of the conventional cell."]}, "run_times": {"relaxation_and_ground_state": ["The learned potential PET-OMat, first guess at the structure, which DFT may not use (20 atoms): 11 s on 4 vCPUs (AMD EPYC).", "r²SCAN+U single point, 5 runs (20 atoms, 36 k-points): from 11 s (light settings) to 33 s (spin-polarised) on 4 vCPUs (AMD EPYC), summing to 2.0 min.", "r²SCAN+U single point, 9 runs: from 10 s (20 atoms, 72 k-points, spin-polarised, light settings) to 60 s (40 atoms, 96 k-points, spin-polarised) on 16 vCPUs (AMD EPYC), summing to 3.3 min.", "r²SCAN+U search for the lowest filling of the orbitals, 2 runs (20 atoms, 12 k-points, spin-polarised, light settings): 6.1 to 6.7 min each on 4 vCPUs (AMD EPYC).", "r²SCAN+U relaxation, 4 runs: from 18 s (20 atoms, 36 k-points, spin-polarised, 5 steps) to 57 s (40 atoms, 16 k-points, spin-polarised, 10 steps) on 16 vCPUs (AMD EPYC), summing to 1.9 min.", "r²SCAN+U single point with band energies, 3 runs (20 atoms, 200 k-points): from 13 s (bands at 25 k-points) to 22 s (bands at 52 k-points) on 16 vCPUs, summing to 55 s.", "Together these used 2.6 vCPU-hours."]}}